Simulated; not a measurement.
{"formula": "Ba2SiAs2", "space_group": "P2_1/c", "property": "spin–orbit splittings at the band edges", "method": {"name": "r²SCAN with spin–orbit coupling", "program": "dft", "known_error": "In our tests on 11 semiconductors with no atom heavier than tellurium, r²SCAN's split-off energies were typically 5% under the measured ones (in Carrier and Wei, arXiv:cond-mat/0403409), while its gaps are usually too narrow, and its spin splittings have had only one test against measurement (Sakano et al., arXiv:1205.3005)."}, "notes": ["The bands, and so the gap, were made self-consistent with spin–orbit coupling, with no atom moved.", "The crystal has an inversion, which with time reversal keeps every level twofold, so no band's spins are split.", "Coordinates of k are in the reciprocal axes of the conventional cell."], "caution": "The crystal's structure or ground state is in some doubt; see the notes after the results.", "values": {"r²SCAN_gap_without_the_coupling_eV": 0.57, "r²SCAN_gap_with_the_coupling_eV": 0.57, "valence_top_at": "Γ", "conduction_bottom_at": "near k = (0.19, 0, −0.35)", "valence_spin_splitting_meV": 0, "valence_spin_splitting_coefficient_α_eV_Å": 0, "conduction_spin_splitting_meV": 0, "conduction_spin_splitting_coefficient_α_eV_Å": 0}, "structure": {"cell": {"a": 8.71, "b": 9.662, "c": 7.59, "beta": 106.39}, "sites": [["Ba", "4e", 0.0046, 0.1458, 0.2621], ["Ba", "4e", 0.4864, 0.6636, 0.104], ["Si", "4e", 0.3651, 0.0132, 0.965], ["As", "4e", 0.2408, 0.5936, 0.6614], ["As", "4e", 0.2454, 0.0969, 0.6733]], "relaxed_in": "r²SCAN+rVV10", "starting_structure": "a guess, made by putting other elements into another crystal's structure, and relaxing or resizing it with learned potentials"}, "ground_state": {"method": "r²SCAN+rVV10", "program": "dft", "energy_above_hull_meV_per_atom": 0, "magnetic_order": "none"}, "notes_on_the_results": {"notes": ["Without the coupling, neither edge is a threefold level that lies clear of the other bands, so no split-off energy is given.", "The remaining notes are on the crystal's structure and ground state.", "At its size, the gap in r²SCAN+rVV10 is typically 20 to 40% too narrow, by our tests, and can be under half the real one."]}, "run_times": {"this_property": ["r²SCAN single point (20 atoms, 20 k-points): 23 s on 4 vCPUs (AMD EPYC).", "r²SCAN single point (20 atoms, 72 k-points): 16 s on 16 vCPUs (AMD EPYC).", "r²SCAN single point with band energies, 2 runs (20 atoms, 40 k-points): 19 s (bands at 27 k-points) and 28 s (bands at 99 k-points) on 16 vCPUs (AMD EPYC).", "r²SCAN+SOC single point with band energies (20 atoms, 24 k-points, with a search for the band edges over many further k-points): 45 s on 16 vCPUs (AMD EPYC).", "Together these used 30 vCPU-minutes."]}}